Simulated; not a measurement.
{"reaction": "InF3(NH3) → InF3 + NH3", "what": "Loss of NH3 from amminetrifluoroindium as a neutral molecule, in the gas", "ligands": {"NH3": "ammine"}, "about": "Each species is calculated as one uncharged molecule in vacuum, in its lowest form found, whatever its form in a real solid, liquid or vapour. Molecules are chosen to fill series, and some have never been made.", "series": ["Loss of NH3 from MF3(NH3) as a neutral molecule, in the gas", "Loss of L from InF3L as a neutral molecule, in the gas", "Loss of NH3 from In(NH3)Z3 as a neutral molecule, in the gas"], "method": {"program": "The DFT code, in Gaussian basis sets, with all electrons and scalar relativity (X2C).", "structures": "Shapes, conformers and spins were searched with the learned potential OrbMol-v2. The lowest few of each spin were then relaxed in PBE0-D3(BJ), which also gave the harmonic vibrations. That used x2c-TZVPPall on C and H, and the energies' basis on other atoms.", "energies": "Single points on those structures, each with a search for lower electronic states, in x2c-TZVPPall (quadruple zeta from K on) with added diffuse functions, and with no counterpoise correction. Open shells are unrestricted, and so is a singlet where that lowers it. Each species has the spin that is lowest in ωB97M-V, which is the main method. ωB97M(2) is a double hybrid.", "CCSD(T)": "On restricted Hartree–Fock orbitals, in x2c-TZVPPall, plus MP2's change on going to x2c-QZVPPall with added diffuse functions. Hf to Hg instead have cc-pwCVTZ-PP and cc-pwCVQZ-PP, with core potentials. The valence is correlated, with any shells just under it, and the rest is frozen. It isn't extrapolated to a complete basis.", "thermal_terms": "An ideal gas at 1 bar, of rigid rotors with PBE0-D3(BJ)'s unscaled harmonic vibrations. The entropy of modes under about 100 cm⁻¹ is damped by Grimme's formula. Only one conformer counts, so entropies and free energies of floppy molecules are rough. All the methods share these terms, and the spin–orbit shift.", "charges_and_bond_orders": "Intrinsic charges and spin populations come from the DFT code's own form of intrinsic atomic orbitals, and bond orders are Wiberg–Mayer indices in similar orbitals.", "spin_orbit_coupling": "Its shift is that of self-consistent two-component PBE0, in a triple-zeta basis with spin–orbit core potentials on heavy atoms. A light degenerate radical has its first-order lowering instead, and a free F, Cl or Br atom has its hydride's shift plus that lowering (an atom's from the DFT code's built-in PBE atom)."}, "check_against_measurements": "On 25 measured binding enthalpies of neutral ligands (mostly CO on transition metals, and amines and ethers on group 13), ωB97M-V is off by a mean of 13 kJ/mol (12%), and misses the marks that were set beforehand. Its changes between like molecules are 52% off, and 23 of the 27 clear ones have the right sign. The other methods' mean errors are PBE0-D3(BJ) 14% (a miss), r²SCAN-D4 17% (a miss), ωB97M(2) 27% (a miss), CCSD(T) 9.9% on 18. CCSD(T)'s leaves out 2 cases with a free Cu atom or opposed spins, withheld by a rule made after this check showed that such values can be far off.", "check_of_the_search": "Of 139 random reactions that were searched again, with 2.5 times the effort and other random starts, 0 of 263 species and 2 of 32 saddles came out over 4 kJ/mol lower. The largest fall in a barrier was 41 kJ/mol (13%). The reaction enthalpies moved by a mean of 0.1 kJ/mol (0.04%). That leaves out 1 whose repeat hadn't ended.", "products_less_reactants": {"enthalpy_at_298_K_kJ_per_mol": {"ωB97M-V": 138.0, "PBE0-D3(BJ)": 137.0, "r²SCAN-D4": 139.2, "ωB97M(2)": 139.4, "CCSD(T)": 139.3}, "agreement": "The 5 values agree on its sign. They span 2 kJ/mol, or 2% of ωB97M-V's.", "its_parts_kJ_per_mol": {"ωB97M-V electronic energy": 146.9, "spin–orbit shift": 0.0, "PBE0-D3(BJ) zero-point energy": -10.8, "heating to 298 K": 2.0}, "PBE0-D3(BJ)_entropy_at_298_K_J_per_mol_K": 129, "ωB97M-V_Gibbs_energy_at_1_bar_kJ_per_mol": {"298 K": 99, "500 K": 72, "700 K": 44}, "D3(BJ)_dispersion's_part_of_PBE0's_value_kJ_per_mol": 5.5}, "the_broken_bond_in_PBE0-D3(BJ)": {"ligand": "NH3", "distances_Å": {"In–N": 2.264}, "bond_order": 0.39, "relaxed_force_constant_N_per_m": 110, "ligand's_intrinsic_charge_e": 0.25, "ligand's_Bader_charge_e": 0.17, "electronic_energy_to_part_the_unrelaxed_fragments_kJ_per_mol": 158, "their_relaxation_afterwards_kJ_per_mol": {"the rest": -12, "the ligand": 0}}, "ceilings_on_the_rate": {"method": "A rough ceiling, as no path was searched: the equilibrium constant, times the rate at which the two products would rejoin if every collision of hard spheres 5 Å across did so, and at most kT/h. A barrier to rejoining, a change of spin or the need to line up makes the real rate lower, perhaps by powers of ten. It's the forward rate alone, in the high-pressure limit, so a small molecule at a reactor's pressure can be far slower, and a surface far faster. The rates aren't checked against measurements, and an error of 10 kJ/mol changes one 8-fold at 300 °C. The methods share their entropies, whose error can be tenfold too, and isn't in the spread.", "200 °C": {"log10_of_the_rate_per_s": {"ωB97M-V": 1.7, "PBE0-D3(BJ)": 1.8, "r²SCAN-D4": 1.5, "ωB97M(2)": 1.5, "CCSD(T)": 1.5}, "spread_across_methods_in_powers_of_ten": 0.3, "in_ωB97M-V": {"set_by": "the products' parting", "ΔH_kJ_per_mol": 136, "log10_of_the_prefactor_of_exp(−ΔH/RT)_per_s": 16.7}}, "300 °C": {"log10_of_the_rate_per_s": {"ωB97M-V": 4.3, "PBE0-D3(BJ)": 4.4, "r²SCAN-D4": 4.2, "ωB97M(2)": 4.2, "CCSD(T)": 4.2}, "spread_across_methods_in_powers_of_ten": 0.2, "in_ωB97M-V": {"set_by": "the products' parting", "ΔH_kJ_per_mol": 135, "log10_of_the_prefactor_of_exp(−ΔH/RT)_per_s": 16.6}}, "400 °C": {"log10_of_the_rate_per_s": {"ωB97M-V": 6.2, "PBE0-D3(BJ)": 6.3, "r²SCAN-D4": 6.1, "ωB97M(2)": 6.1, "CCSD(T)": 6.1}, "spread_across_methods_in_powers_of_ten": 0.2, "in_ωB97M-V": {"set_by": "the products' parting", "ΔH_kJ_per_mol": 134, "log10_of_the_prefactor_of_exp(−ΔH/RT)_per_s": 16.6}}}, "species": [{"species": "InF3(NH3)", "name": "amminetrifluoroindium", "formula": "H3F3InN", "spin": "singlet", "starts_relaxed": {"by the learned potential": 32, "by DFT, until clearly higher": 4}, "in_PBE0-D3(BJ)": {"bonds_to_the_centre": [{"ligand": "F", "count": 3, "distances_Å": {"In–F": 1.947}, "bond_order": 0.61, "relaxed_force_constant_N_per_m": 319, "ligand's_intrinsic_charge_e": -0.62}, {"ligand": "NH3", "count": 1, "distances_Å": {"In–N": 2.264}, "bond_order": 0.39, "relaxed_force_constant_N_per_m": 110, "ligand's_intrinsic_charge_e": 0.25}], "angles_degrees": {"F–In–F": [118], "F–In–N": [98]}, "centre's_charge_e": {"intrinsic": 1.62, "Bader": 2.05}, "dipole_moment_D": 6.13, "highest_filled_level_eV": -10.08, "orbital_gap_eV": 8.17, "zero_point_energy_kJ_per_mol": 115.0, "entropy_at_298_K_J_per_mol_K": 372, "strongest_harmonic_infrared_bands_[cm⁻¹,km/mol]": [[150, 76], [590, 59], [616, 236], [1213, 167], [3616, 117]], "atoms_Å": "In 0.000 0.000 0.000; F 1.527 1.113 -0.470; F -0.472 -0.170 1.882; F -1.402 -0.247 -1.328; N 1.006 -2.014 -0.238; H 0.986 -2.526 0.637; H 1.973 -1.900 -0.521; H 0.530 -2.568 -0.943"}}, {"species": "InF3", "name": "indium trifluoride", "formula": "F3In", "spin": "singlet", "starts_relaxed": {"by the learned potential": 16, "by DFT, until clearly higher": 3}, "in_PBE0-D3(BJ)": {"bonds_to_the_centre": [{"ligand": "F", "count": 3, "distances_Å": {"In–F": 1.919}, "bond_order": 0.68, "relaxed_force_constant_N_per_m": 374, "ligand's_intrinsic_charge_e": -0.58}], "angles_degrees": {"F–In–F": [120]}, "centre's_charge_e": {"intrinsic": 1.74, "Bader": 2.08}, "dipole_moment_D": 0.02, "highest_filled_level_eV": -11.18, "orbital_gap_eV": 7.74, "zero_point_energy_kJ_per_mol": 13.5, "entropy_at_298_K_J_per_mol_K": 309, "strongest_harmonic_infrared_bands_[cm⁻¹,km/mol]": [[123, 62], [143, 54], [636, 203]], "atoms_Å": "In 0.000 0.000 0.000; F 0.510 -1.172 -1.431; F -0.026 1.899 -0.272; F -0.483 -0.725 1.710"}}, {"species": "NH3", "name": "ammonia", "formula": "H3N", "smiles": "N", "spin": "singlet"}], "run_times": ["search over shapes, conformers and spins, with the learned potential OrbMol-v2, 3 runs (4 to 8 atoms): 11 to 41 s each on 4 vCPUs (AMD EPYC).", "PBE0-D3(BJ) relaxations and vibrations, in the DFT code, 3 runs (4 to 8 atoms): 7 to 326 s each on 4 vCPUs (AMD EPYC).", "single points in four functionals, with PBE0's charges and bond orders, in the DFT code, 3 runs (4 to 8 atoms): 15 to 72 s each on 4 vCPUs (AMD EPYC).", "PBE0 single points without and with spin–orbit coupling, in the DFT code, 3 runs (4 to 8 atoms): 3 to 7 s each on 4 vCPUs (AMD EPYC).", "CCSD(T) in a triple-zeta basis, and MP2 in a quadruple-zeta one, in the DFT code, 2 runs (4 to 8 atoms): 13 to 51 s each on 8 vCPUs (AMD EPYC).", "CCSD(T) in a triple-zeta basis, and MP2 in a quadruple-zeta one, in the DFT code (4 atoms): 3 s on 4 vCPUs (AMD EPYC).", "PBE0-D3(BJ) single points of the two unrelaxed fragments, in the DFT code (4 atoms): 8 s on 4 vCPUs (AMD EPYC)."]}